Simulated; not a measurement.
{"material": "PtBi₂ on 4H-SiC(000-1)", "family": "contacts to silicon carbide", "design": {"semiconductor": "4H-SiC", "face": "(000-1)", "contact": "PtBi2"}, "name": "PtBi₂ on 4H-SiC(000-1)", "semiconductor": "4H-SiC", "semiconductor_face": "(000-1)", "contact": "PtBi2", "contact_structure": "relaxed from COD 9012345", "contact_space_group": "Pa-3", "spin": "none, so any magnetic order is left out", "terminating_element": null, "segregated_element": null, "method": "Periodic cells of alternating semiconductor and contact, each with two interfaces and its own orientation of the contact, which takes the strain. The learned potential PET-MAD chose each cell's endings and arrangement. Our DFT code then relaxed all but the semiconductor's middle in r²SCAN (PAW, 480 eV). A barrier joins r²SCAN's Fermi level to the bulk's HSE06 band edges through the electrostatic potential in that middle, with spin–orbit coupling in the valence edge. It is the named face's, and the interface energy is the mean of that face's and the opposite one's. The interface energy is against the bulk semiconductor and the strained contact, whose strain energy is the learned potential's, at the chemical potentials given, and against the pure element for any added atoms. A relaxation has settled once its forces are under 0.12 eV/Å and the next step promises under 0.03 eV, or once they are under 0.35 eV/Å and two steps have gained under 0.03 eV.", "check_against_measurements": {"summary": "This method failed its comparison with measurements on such contacts. Against 8 published barriers of cleanly laid or reacted contacts on bare 6H-SiC, it was 0.39 eV off (root mean square), and 0.18 eV too high on average. Seven more, on oxygen-covered 3C-SiC, were 0.71 eV too low. Over all 15, the difference between two contacts was 0.51 eV off, which is worse than the 0.41 eV of predicting none, and had the right sign in only 12 of 23 pairs that differ by 0.2 eV or more. Most compounds, and interface energies, are unchecked. The calculated gaps are 0.11 to 0.14 eV under the measured ones in Hara's thesis (Kyoto University). So these values are this method's, and aren't known to be a real contact's.", "properties": {}}, "notes": ["with one cell, the barrier is that of the arrangement found, and another search could give a different one", "on this polar face the barrier is rough, as the potential's slope in the semiconductor's middle is followed in a straight line to the face", "every interface is clean and at 0 K; the search lets the outer 3 to 4 Å of each crystal mix, which for a reactive metal can take up most or all of the contact, as that may be only 11 Å thick", "the search is short and can miss the lowest arrangement, and the barriers have no image lowering or band bending", "the k-mesh is shifted to leave out the zone's centre, so states at a band's very edge aren't sampled; a negative barrier means that the Fermi level lies in the band, and its size is rough", "VASP supplied the band edges' small steps from the k-mesh to the true extrema, and the spin–orbit shift", "the search could add or remove outer atoms, so the element that meets the contact needn't be the one that usually ends this face"], "electron_barrier_eV": 1.33, "hole_barrier_eV": 1.8, "hse06_band_gap_eV": 3.14, "interface_energy_J_per_m2": 1.3, "values_are": "means over the cells", "cells_without_a_result": 0, "barrier_standard_error_eV": 0.27, "barrier_standard_error_is": "from the 0.27 eV by which such a contact's cells usually scatter", "chemical_potentials_against_the_elements_eV": {"Si": -0.36, "C": -0.36, "Pt": -0.4, "Bi": -0.2}, "cells": [{"contact_face": "(111)", "contact_strains_percent": [-3.6, -3.6], "area_angstrom2": 73.7, "formula": "C72Bi25Pt19Si80", "electron_barrier_eV": 1.33, "hole_barrier_eV": 1.8, "interface_energy_J_per_m2": 1.3, "rough_electron_barrier_at_the_opposite_face_eV": 1.7, "k_mesh": [4, 4, 1], "largest_force_eV_per_angstrom": 0.039, "relaxation_settled": true, "thickest_mixed_layer_angstrom": 0.0, "contact_atoms": 44, "contact_atoms_over_3.6_angstrom_from_the_semiconductors": 26, "structure_from_the_learned_potential": {"lattice_angstrom": [[9.227, 0.0, 0.0], [4.614, 7.991, 0.0], [4.59, 3.818, 36.81]], "species": ["Bi", "Bi", "Bi", "Bi", "Bi", "Bi", "Bi", "Bi", "Pt", "Pt", "Pt", "Pt", "Pt", "Si", "Si", "Si", "Si", "Si", "Si", "Si", "Si", "Si", "C", "C", "C", "C", "C", "C", "C", "C", "C", "Si", "Si", "Si", "Si", "Si", "Si", "Si", "Si", "Si", "C", "C", "C", "C", "C", "C", "C", "C", "C", "Si", "Si", "Si", "Si", "Si", "Si", "Si", "Si", "Si", "C", "C", "C", "C", "C", "C", "C", "C", "C", "Si", "Si", "Si", "Si", "Si", "Si", "Si", "Si", "Si", "C", "C", "C", "C", "C", "C", "C", "C", "C", "Si", "Si", "Si", "Si", "Si", "Si", "Si", "Si", "Si", "C", "C", "C", "C", "C", "C", "C", "C", "C", "Si", "Si", "Si", "Si", "Si", "Si", "Si", "Si", "Si", "C", "C", "C", "C", "C", "C", "C", "C", "C", "Si", "Si", "Si", "Si", "Si", "Si", "Si", "Si", "Si", "C", "C", "C", "C", "C", "C", "C", "C", "C", "Si", "Si", "Si", "Si", "Si", "Si", "Si", "Si", "Si", "C", "C", "C", "C", "C", "C", "C", "C", "C", "Si", "Si", "Si", "Si", "Si", "Si", "Si", "Si", "Pt", "Pt", "Pt", "Pt", "Pt", "Pt", "Bi", "Bi", "Bi", "Bi", "Bi", "Bi", "Bi", "Bi", "Pt", "Pt", "Pt", "Pt", "Bi", "Bi", "Bi", "Bi", "Bi", "Bi", "Bi", "Bi", "Pt", "Pt", "Pt", "Pt", "Bi"], "cartesian_positions_angstrom": [[6.158, 3.737, -15.711], [3.27, -0.131, -15.752], [12.467, 6.102, -15.697], [8.441, 1.062, -14.896], [9.994, 4.01, -13.456], [5.557, 6.625, -13.315], [4.353, 2.761, -13.012], [10.67, 7.81, -12.977], [12.319, 5.378, -12.904], [7.256, 2.541, -12.806], [3.265, 0.102, -12.725], [9.945, 1.414, -12.453], [7.749, 5.218, -12.381], [12.29, 5.318, -10.548], [7.639, 2.653, -10.482], [0.076, 0.083, -10.438], [10.693, 2.575, -10.415], [6.251, 5.344, -10.407], [3.118, 0.03, -10.385], [9.131, 5.311, -10.381], [4.606, 2.687, -10.343], [10.782, 7.986, -10.327], [4.632, 6.229, -9.892], [3.02, 3.544, -9.83], [10.737, 6.181, -9.826], [9.187, 3.526, -9.789], [7.713, 0.884, -9.782], [6.143, 3.575, -9.759], [4.65, 0.913, -9.73], [1.586, 0.869, -9.656], [7.7, 6.269, -9.657], [4.619, 6.221, -7.939], [3.056, 3.552, -7.911], [10.756, 6.204, -7.905], [9.214, 3.545, -7.887], [7.703, 0.891, -7.884], [6.154, 3.564, -7.872], [4.627, 0.899, -7.844], [1.551, 0.883, -7.811], [7.69, 6.23, -7.809], [12.303, 7.095, -7.293], [4.598, 4.448, -7.289], [10.753, 4.436, -7.27], [6.168, 1.786, -7.25], [9.228, 1.778, -7.241], [9.242, 7.111, -7.235], [3.087, 1.789, -7.235], [7.69, 4.441, -7.24], [6.136, 7.096, -7.226], [6.158, 1.78, -5.353], [7.69, 4.439, -5.348], [9.236, 7.107, -5.344], [9.226, 1.779, -5.348], [10.763, 4.44, -5.364], [12.304, 7.1, -5.374], [3.081, 1.784, -5.345], [4.607, 4.446, -5.373], [6.143, 7.1, -5.341], [7.691, 0.884, -4.725], [9.228, 3.553, -4.719], [10.77, 6.214, -4.725], [1.54, 0.89, -4.72], [3.075, 3.559, -4.724], [4.607, 6.214, -4.722], [4.618, 0.892, -4.718], [6.146, 3.557, -4.726], [7.692, 6.218, -4.719], [7.69, 0.888, -2.832], [9.227, 3.552, -2.832], [10.765, 6.215, -2.832], [1.538, 0.888, -2.832], [3.076, 3.552, -2.832], [4.614, 6.215, -2.832], [4.614, 0.888, -2.832], [6.152, 3.552, -2.832], [7.69, 6.215, -2.832], [0.0, 0.0, -2.209], [1.538, 2.664, -2.209], [3.076, 5.327, -2.209], [3.076, 0.0, -2.209], [4.614, 2.664, -2.209], [6.152, 5.327, -2.209], [6.152, 0.0, -2.209], [7.69, 2.664, -2.209], [9.227, 5.327, -2.209], [0.0, 0.0, -0.315], [1.538, 2.664, -0.315], [3.076, 5.327, -0.315], [3.076, 0.0, -0.315], [4.614, 2.664, -0.315], [6.152, 5.327, -0.315], [6.152, 0.0, -0.315], [7.69, 2.664, -0.315], [9.227, 5.327, -0.315], [7.69, 0.888, 0.315], [9.227, 3.552, 0.315], [10.765, 6.215, 0.315], [1.538, 0.888, 0.315], [3.076, 3.552, 0.315], [4.614, 6.215, 0.315], [4.614, 0.888, 0.315], [6.152, 3.552, 0.315], [7.69, 6.215, 0.315], [7.69, 0.888, 2.203], [9.227, 3.552, 2.203], [10.765, 6.215, 2.203], [1.538, 0.888, 2.203], [3.076, 3.552, 2.203], [4.614, 6.215, 2.203], [4.614, 0.888, 2.203], [6.152, 3.552, 2.203], [7.69, 6.215, 2.203], [6.152, 1.776, 2.826], [7.69, 4.44, 2.826], [9.227, 7.103, 2.826], [9.227, 1.776, 2.826], [10.765, 4.44, 2.826], [12.303, 7.103, 2.826], [3.076, 1.776, 2.826], [4.614, 4.44, 2.826], [6.152, 7.103, 2.826], [6.152, 1.776, 4.714], [7.699, 4.436, 4.708], [9.232, 7.108, 4.71], [9.228, 1.768, 4.729], [10.767, 4.435, 4.719], [12.304, 7.105, 4.719], [3.071, 1.772, 4.735], [4.604, 4.444, 4.72], [6.147, 7.105, 4.724], [7.686, 0.887, 5.357], [9.238, 3.541, 5.362], [10.768, 6.211, 5.33], [1.532, 0.882, 5.4], [3.068, 3.547, 5.38], [4.612, 6.217, 5.373], [4.617, 0.892, 5.356], [6.15, 3.562, 5.317], [7.692, 6.214, 5.321], [6.152, 3.581, 7.179], [7.697, 6.212, 7.186], [10.764, 6.227, 7.206], [9.238, 3.535, 7.254], [4.632, 0.887, 7.25], [7.66, 0.885, 7.253], [4.611, 6.221, 7.271], [3.07, 3.546, 7.282], [1.531, 0.864, 7.316], [9.233, 5.315, 7.804], [7.672, 2.684, 7.812], [10.756, 7.974, 7.845], [4.635, 2.689, 7.846], [7.714, 7.968, 7.857], [12.286, 5.324, 7.872], [6.172, 5.345, 7.865], [9.186, 0.003, 7.922], [1.542, 2.641, 7.97], [9.11, 5.57, 9.647], [7.376, 2.91, 9.643], [8.03, 7.735, 9.699], [4.941, 2.786, 9.696], [12.207, 5.614, 9.727], [6.504, 5.258, 9.749], [13.422, 7.896, 9.793], [1.561, 2.584, 9.88], [10.778, 7.551, 9.963], [3.442, 1.615, 11.024], [6.127, 7.225, 11.029], [8.877, 1.878, 11.064], [4.638, 4.676, 11.072], [10.573, 4.574, 11.141], [6.125, 1.552, 12.193], [8.114, 4.5, 12.921], [11.334, 6.591, 13.067], [2.34, 2.872, 13.313], [7.895, 7.552, 13.747], [4.892, 5.383, 13.967], [9.052, 1.307, 14.026], [5.683, 2.169, 15.204], [10.208, 7.471, 15.536], [3.477, 3.613, 15.741], [5.801, 7.467, 15.577], [8.032, 3.451, 15.578], [10.288, 4.828, 16.035], [12.64, 7.227, 16.981], [2.096, 1.572, 17.142], [7.061, 5.588, 17.167], [7.892, 2.042, 18.062], [4.6, 0.231, 18.1], [4.684, 4.116, 18.224], [10.37, 4.791, 19.089], [10.125, 2.165, 19.642], [8.177, 6.231, 19.727], [5.746, 2.13, 19.863], [12.655, 6.191, 19.551], [5.739, 7.457, 20.265]]}, "structure_relaxed_in_r2scan": {"lattice_angstrom": [[9.227, 0.0, 0.0], [4.614, 7.991, 0.0], [4.622, 3.878, 36.893]], "species": ["Bi", "Bi", "Bi", "Bi", "Bi", "Bi", "Bi", "Bi", "Pt", "Pt", "Pt", "Pt", "Pt", "Si", "Si", "Si", "Si", "Si", "Si", "Si", "Si", "Si", "C", "C", "C", "C", "C", "C", "C", "C", "C", "Si", "Si", "Si", "Si", "Si", "Si", "Si", "Si", "Si", "C", "C", "C", "C", "C", "C", "C", "C", "C", "Si", "Si", "Si", "Si", "Si", "Si", "Si", "Si", "Si", "C", "C", "C", "C", "C", "C", "C", "C", "C", "Si", "Si", "Si", "Si", "Si", "Si", "Si", "Si", "Si", "C", "C", "C", "C", "C", "C", "C", "C", "C", "Si", "Si", "Si", "Si", "Si", "Si", "Si", "Si", "Si", "C", "C", "C", "C", "C", "C", "C", "C", "C", "Si", "Si", "Si", "Si", "Si", "Si", "Si", "Si", "Si", "C", "C", "C", "C", "C", "C", "C", "C", "C", "Si", "Si", "Si", "Si", "Si", "Si", "Si", "Si", "Si", "C", "C", "C", "C", "C", "C", "C", "C", "C", "Si", "Si", "Si", "Si", "Si", "Si", "Si", "Si", "Si", "C", "C", "C", "C", "C", "C", "C", "C", "C", "Si", "Si", "Si", "Si", "Si", "Si", "Si", "Si", "Pt", "Pt", "Pt", "Pt", "Pt", "Pt", "Bi", "Bi", "Bi", "Bi", "Bi", "Bi", "Bi", "Bi", "Pt", "Pt", "Pt", "Pt", "Bi", "Bi", "Bi", "Bi", "Bi", "Bi", "Bi", "Bi", "Pt", "Pt", "Pt", "Pt", "Bi"], "cartesian_positions_angstrom": [[6.763, 4.098, -15.488], [3.052, -0.225, -15.753], [12.492, 6.083, -15.722], [8.44, 0.999, -14.897], [10.028, 4.035, -13.458], [5.527, 6.66, -13.211], [4.389, 2.759, -13.053], [10.628, 7.798, -13.002], [12.318, 5.401, -12.898], [7.292, 2.55, -12.83], [3.248, 0.077, -12.723], [9.952, 1.465, -12.444], [7.759, 5.18, -12.385], [12.29, 5.316, -10.533], [7.643, 2.661, -10.49], [0.069, 0.076, -10.422], [10.694, 2.573, -10.4], [6.249, 5.339, -10.393], [3.114, 0.017, -10.372], [9.12, 5.307, -10.372], [4.601, 2.685, -10.366], [10.772, 7.985, -10.347], [4.633, 6.226, -9.872], [3.02, 3.541, -9.827], [10.731, 6.18, -9.832], [9.189, 3.526, -9.778], [7.707, 0.885, -9.792], [6.142, 3.567, -9.76], [4.642, 0.91, -9.739], [1.586, 0.86, -9.655], [7.694, 6.266, -9.644], [4.619, 6.216, -7.928], [3.051, 3.549, -7.91], [10.751, 6.198, -7.908], [9.212, 3.54, -7.88], [7.699, 0.887, -7.89], [6.148, 3.558, -7.877], [4.623, 0.896, -7.855], [1.553, 0.876, -7.811], [7.689, 6.23, -7.802], [12.3, 7.092, -7.288], [4.597, 4.442, -7.28], [10.75, 4.434, -7.26], [6.165, 1.781, -7.249], [9.228, 1.771, -7.237], [9.242, 7.11, -7.23], [3.087, 1.786, -7.23], [7.686, 4.439, -7.233], [6.136, 7.093, -7.212], [6.157, 1.778, -5.355], [7.688, 4.436, -5.347], [9.236, 7.106, -5.345], [9.225, 1.776, -5.348], [10.761, 4.437, -5.361], [12.302, 7.098, -5.372], [3.081, 1.783, -5.345], [4.606, 4.442, -5.37], [6.142, 7.098, -5.336], [7.689, 0.882, -4.723], [9.226, 3.551, -4.717], [10.768, 6.212, -4.722], [1.539, 0.889, -4.716], [3.074, 3.556, -4.721], [4.607, 6.211, -4.72], [4.618, 0.891, -4.716], [6.146, 3.554, -4.722], [7.692, 6.216, -4.716], [7.69, 0.888, -2.832], [9.227, 3.552, -2.832], [10.765, 6.215, -2.832], [1.538, 0.888, -2.832], [3.076, 3.552, -2.832], [4.614, 6.215, -2.832], [4.614, 0.888, -2.832], [6.152, 3.552, -2.832], [7.69, 6.215, -2.832], [0.0, 0.0, -2.209], [1.538, 2.664, -2.209], [3.076, 5.327, -2.209], [3.076, 0.0, -2.209], [4.614, 2.664, -2.209], [6.152, 5.327, -2.209], [6.152, 0.0, -2.209], [7.69, 2.664, -2.209], [9.227, 5.327, -2.209], [0.0, 0.0, -0.315], [1.538, 2.664, -0.315], [3.076, 5.327, -0.315], [3.076, 0.0, -0.315], [4.614, 2.664, -0.315], [6.152, 5.327, -0.315], [6.152, 0.0, -0.315], [7.69, 2.664, -0.315], [9.227, 5.327, -0.315], [7.69, 0.888, 0.315], [9.227, 3.552, 0.315], [10.765, 6.215, 0.315], [1.538, 0.888, 0.315], [3.076, 3.552, 0.315], [4.614, 6.215, 0.315], [4.614, 0.888, 0.315], [6.152, 3.552, 0.315], [7.69, 6.215, 0.315], [7.69, 0.888, 2.203], [9.227, 3.552, 2.203], [10.765, 6.215, 2.203], [1.538, 0.888, 2.203], [3.076, 3.552, 2.203], [4.614, 6.215, 2.203], [4.614, 0.888, 2.203], [6.152, 3.552, 2.203], [7.69, 6.215, 2.203], [6.152, 1.776, 2.826], [7.69, 4.44, 2.826], [9.227, 7.103, 2.826], [9.227, 1.776, 2.826], [10.765, 4.44, 2.826], [12.303, 7.103, 2.826], [3.076, 1.776, 2.826], [4.614, 4.44, 2.826], [6.152, 7.103, 2.826], [6.155, 1.78, 4.713], [7.702, 4.439, 4.707], [9.24, 7.114, 4.711], [9.234, 1.772, 4.728], [10.771, 4.435, 4.719], [12.308, 7.106, 4.718], [3.07, 1.777, 4.738], [4.605, 4.448, 4.722], [6.15, 7.11, 4.725], [7.691, 0.891, 5.349], [9.24, 3.545, 5.358], [10.773, 6.211, 5.328], [1.535, 0.886, 5.401], [3.071, 3.552, 5.384], [4.615, 6.22, 5.371], [4.619, 0.901, 5.353], [6.151, 3.567, 5.314], [7.699, 6.22, 5.312], [6.156, 3.587, 7.174], [7.709, 6.223, 7.169], [10.777, 6.224, 7.206], [9.237, 3.54, 7.252], [4.635, 0.904, 7.25], [7.671, 0.893, 7.243], [4.618, 6.225, 7.273], [3.075, 3.555, 7.295], [1.533, 0.872, 7.325], [9.24, 5.322, 7.791], [7.67, 2.688, 7.804], [10.762, 7.979, 7.818], [4.642, 2.703, 7.86], [7.721, 7.976, 7.85], [12.297, 5.331, 7.887], [6.19, 5.357, 7.848], [9.189, 0.005, 7.918], [1.54, 2.654, 7.972], [9.126, 5.587, 9.632], [7.352, 2.906, 9.63], [8.03, 7.741, 9.687], [4.937, 2.83, 9.722], [12.208, 5.606, 9.758], [6.554, 5.285, 9.725], [13.419, 7.897, 9.788], [1.527, 2.624, 9.878], [10.749, 7.54, 9.906], [3.403, 1.625, 11.003], [6.115, 7.274, 11.009], [8.853, 1.878, 11.048], [4.705, 4.762, 11.073], [10.538, 4.609, 11.171], [6.13, 1.443, 12.185], [8.026, 4.463, 12.868], [11.242, 6.546, 13.204], [2.345, 2.873, 13.296], [7.867, 7.499, 13.798], [4.796, 5.392, 13.927], [9.068, 1.315, 13.959], [5.681, 2.084, 15.222], [10.121, 7.386, 15.639], [3.466, 3.582, 15.693], [5.695, 7.439, 15.52], [8.035, 3.42, 15.505], [10.272, 4.749, 16.26], [12.59, 7.26, 17.046], [2.145, 1.478, 17.135], [6.942, 5.528, 17.057], [7.902, 2.074, 18.058], [4.548, 0.035, 18.204], [4.591, 4.074, 18.251], [10.312, 4.788, 19.344], [10.2, 2.116, 19.578], [7.911, 5.982, 19.626], [5.72, 2.034, 19.784], [12.632, 6.197, 19.621], [5.709, 7.461, 20.256]]}}], "notes_on_the_results": {"notes": ["the chemical potentials given are in the middle of the range that the two crystals allow; the search could add or remove atoms at those, as if from a reservoir, and the interface energy includes what that gained; had the two crystals been their only source, with pure elements left over, the same cells would give about 1.9 J/m², or less if those elements reacted in turn"]}, "run_times": ["structure search with the learned potential PET-MAD (196 atoms): 707 s on 16 vCPUs (AMD EPYC).", "r²SCAN relaxation in our DFT code (196 atoms): 381 s on 16 vCPUs (Intel Xeon).", "r²SCAN single point in our DFT code (196 atoms): 705 s on 16 vCPUs (AMD EPYC)."]}